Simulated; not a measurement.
{"material": "amorphous SiO₂/largely crystalline HfO₂ with an oxide layer of 75% Sr and 25% V", "family": "dipole layers between amorphous silica and largely crystalline hafnia", "design": {"dopant": "V", "codopant": "Sr", "share": 75}, "added_cations_1e14_per_cm2": {"Sr": 5.44, "V": 1.81}, "method": "Learned potentials made this structure. NEP89 quenched the two films, and PET-MAD relaxed them, and then, with every mass set to 25 u, melted the middle of the stack at 5000 K, held it at 3200 K for 4.5 ps, cooled it to 1400 K in 9 ps and then to 100 K, and relaxed it. r²SCAN at 500 eV (PAW, Γ point, dipole correction) then relaxed it for up to 12 steps, towards 0.12 eV/Å. Atoms tagged 0 stayed where the potentials put them, and those tagged 2 moved as one body. The undoped stacks' and crystalline oxides' values were calculated beforehand in the DFT code, with the same PAW files. A threshold shift is the vacuum step of a blank, which is the same stack with a layer of HfO₂, less this stack's.", "check_against_measurements": "This method missed its check: for six elements, differences between mean shifts were 0.32 V off, where 0.25 was allowed and predicting no change gives 0.44. That supports a large change's direction, and not its size. The other quantities are unchecked. Measured with Sr alone, in other stacks: the most negative of five caps of unknown dose (Kirsch et al., Applied Physics Letters, 2008), whose shifts were 0.25 to 0.6 V in size (Sivasubramani et al., VLSI Symposium 2007). No measured shift was compared for V.", "limits": "There is no silicon channel, gate metal or fixed charge, and the layer was put at the interface by hand. The potentials have no explicit long-range electrostatics. PET-MAD's energies favour large dipoles more than r²SCAN's do, so it probably exaggerates differences between layers. The slab's free faces can set its gap. The melt's height is fixed by an assumed volume for each oxide, which the added thickness mostly repeats.", "note": "This is one small glass. Its step scatters from glass to glass by 0.6 to 1.2 V, depending on the layer, so only the mean of many is a prediction. A state's shares are as the DFT code divides it among the atoms, and another division would give other shares.", "zero_of_the_shifts": "The blank only adds HfO₂ to HfO₂, which should shift nothing, yet its vacuum step lies 0.26 ± 0.05 V from that of the stack with no layer, for an unknown cause. So the zero of these shifts is unsure by about that much, and those from the blank were mostly more negative than the measured ones.", "threshold_shift_of_all_cells_V": {"mean": -0.966, "standard_error": 0.083, "cells": 128, "mean_from_the_stack_with_no_layer": -0.702}, "r2SCAN": {"vacuum_step_hafnia_less_silica_eV": -0.279, "slab_gap_eV": 3.208, "highest_filled_state_shares": {"O": 0.95, "Si": 0.0, "Hf": 0.05, "Sr": 0.0, "V": 0.0}, "lowest_empty_state_shares": {"O": 0.27, "Si": 0.0, "Hf": 0.02, "Sr": 0.01, "V": 0.7}, "threshold_shift_V": -1.546, "largest_force_left_eV_per_angstrom": 0.102, "dopants": {"Sr": {"effective_coordination_number": 5.5, "oxygen_bond_angstrom": 2.516, "share_of_its_oxygens_on_Si": 0.32, "share_of_its_oxygens_on_Hf": 0.52}, "V": {"effective_coordination_number": 3.92, "oxygen_bond_angstrom": 1.729, "share_of_its_oxygens_on_Si": 0.22, "share_of_its_oxygens_on_Hf": 0.33}}, "Si_O_Si_bridges": 44, "oxygens_on_one_Si": 7, "O_O_bonds": 0}, "structure_from_the_learned_potentials": {"cell_angstrom": [10.5, 10.5, 29.0], "elements": "O Si O O O O O O Si Si O O O Si O O O Si O O Si O O O Si Si O Si Si Si Si O O O O O O Si Si O Si O Si O O O O O Si Si O O O Si O O O Si O O Si O Si O O Si Si O O O O O Hf O O O Hf O O O O O O O O O Hf O Hf O O O O O O O Hf O O O O O Hf O Hf O O O Hf O Hf Hf Hf O O O Hf O Hf Hf O O O Hf Hf O Hf O Hf O O Hf O O O Hf O Hf Hf Hf O Hf O O O O Sr O V Sr O O O Sr Sr O Sr Sr O O O O V", "tags": "1100001100011111010100011011000110001000100101011100010010010101011010002121112222112222121221221112211112122222121211112112212221221111121221111111111111111111111", "positions_angstrom": [[1.068, 2.204, 12.324], [0.702, 1.256, 9.138], [7.84, 9.416, 5.545], [8.157, 5.403, 7.335], [1.144, 0.239, 5.792], [3.814, 4.537, 5.532], [7.408, 0.439, 12.833], [6.693, 0.974, 9.615], [5.002, 1.686, 6.068], [2.759, 5.348, 6.495], [5.724, 2.92, 5.322], [3.855, 2.083, 12.396], [5.701, 9.061, 10.365], [3.221, 1.192, 13.66], [7.431, 4.717, 11.381], [5.867, 6.694, 12.406], [7.448, 3.324, 8.843], [8.997, 5.133, 11.163], [1.737, 1.59, 7.914], [2.212, 0.048, 12.953], [8.158, 5.497, 5.707], [0.932, 2.723, 5.594], [3.029, 6.828, 5.914], [9.305, 5.095, 9.584], [9.763, 8.082, 11.665], [9.995, 9.21, 8.598], [9.778, 8.646, 10.106], [0.905, 3.333, 11.202], [6.322, 9.556, 6.111], [4.019, 7.942, 6.529], [8.679, 4.283, 8.385], [5.426, 5.71, 9.843], [9.163, 6.61, 11.651], [1.177, 5.092, 6.394], [6.14, 9.698, 7.729], [0.122, 8.522, 5.549], [2.463, 3.81, 10.907], [4.744, 5.787, 8.391], [5.435, 4.437, 5.776], [9.903, 0.354, 8.647], [5.962, 5.488, 11.401], [5.652, 0.36, 5.451], [0.051, 3.935, 6.172], [4.817, 4.431, 12.01], [9.838, 3.474, 7.567], [4.905, 2.856, 9.985], [8.956, 8.503, 7.585], [1.413, 0.423, 10.372], [1.062, 0.622, 11.963], [6.121, 2.388, 8.995], [4.578, 7.365, 7.966], [5.369, 8.294, 5.697], [9.338, 4.465, 5.218], [8.783, 10.259, 13.263], [8.583, 6.984, 5.307], [2.973, 9.179, 6.439], [0.29, 2.657, 9.85], [1.333, 9.26, 6.396], [5.412, 1.902, 7.613], [10.251, 4.304, 11.794], [9.041, 8.372, 5.963], [9.105, 10.402, 14.828], [1.845, 1.586, 6.294], [10.084, 0.156, 12.314], [5.596, 4.886, 7.338], [3.964, 3.248, 11.285], [6.176, 10.012, 9.278], [3.397, 1.702, 5.885], [1.704, 6.045, 14.217], [3.217, 5.222, 8.078], [0.969, 8.95, 7.952], [6.674, 5.241, 5.078], [6.567, 7.79, 23.496], [9.688, 0.92, 18.011], [0.023, 6.052, 23.87], [6.959, 5.798, 17.114], [8.256, 2.309, 18.436], [9.344, 2.483, 20.255], [2.465, 9.548, 23.917], [5.27, 9.54, 23.866], [2.784, 4.293, 22.093], [0.064, 4.304, 21.906], [4.455, 9.549, 20.193], [7.105, 8.096, 18.895], [2.466, 6.042, 23.911], [8.04, 0.794, 22.105], [6.566, 0.791, 23.493], [7.712, 9.544, 23.923], [0.066, 4.275, 19.816], [0.071, 0.795, 21.909], [9.367, 6.207, 20.315], [0.016, 2.555, 23.86], [2.79, 0.793, 22.102], [1.71, 0.553, 18.052], [5.321, 7.785, 21.908], [8.042, 7.798, 22.112], [2.986, 9.525, 18.432], [4.445, 0.501, 18.118], [4.522, 0.349, 14.157], [5.313, 4.29, 21.9], [2.46, 2.547, 23.912], [9.524, 5.744, 15.497], [5.163, 4.284, 19.78], [1.619, 9.48, 20.005], [0.466, 6.714, 16.355], [0.072, 7.809, 21.917], [4.078, 4.586, 18.145], [8.036, 4.299, 22.1], [3.904, 6.042, 22.383], [7.707, 2.544, 23.911], [9.154, 6.048, 22.396], [1.316, 4.296, 23.49], [2.846, 6.165, 18.479], [5.319, 0.786, 21.905], [1.231, 2.781, 19.369], [5.269, 6.036, 23.862], [5.476, 0.986, 19.739], [6.513, 5.828, 19.938], [5.439, 7.675, 19.815], [0.263, 7.917, 19.743], [5.265, 2.543, 23.859], [1.729, 5.333, 16.993], [9.581, 9.516, 20.148], [1.322, 7.798, 23.5], [1.317, 0.797, 23.494], [4.017, 6.092, 20.291], [3.906, 9.543, 22.388], [7.712, 6.041, 23.921], [9.15, 2.548, 22.386], [4.857, 1.972, 16.143], [0.022, 9.556, 23.88], [3.9, 2.544, 22.382], [4.157, 2.524, 20.276], [7.184, 0.596, 18.874], [9.656, 7.418, 17.886], [7.919, 4.659, 15.898], [1.323, 5.924, 19.764], [6.562, 4.292, 23.488], [0.401, 0.782, 19.616], [9.158, 9.548, 22.4], [2.79, 7.796, 22.105], [8.044, 6.286, 18.711], [8.001, 2.744, 16.481], [9.103, 4.388, 18.376], [1.624, 7.879, 17.984], [6.503, 2.924, 19.304], [8.165, 9.562, 17.298], [0.962, 8.312, 15.146], [4.672, 0.286, 16.14], [0.84, 0.229, 15.748], [3.236, 9.775, 16.33], [2.427, 1.902, 14.846], [4.186, 7.714, 18.241], [5.723, 9.071, 12.773], [6.694, 1.929, 14.507], [6.15, 10.031, 16.007], [4.552, 5.632, 14.255], [2.75, 2.742, 17.326], [8.657, 8.716, 12.681], [3.424, 7.895, 13.643], [6.621, 4.404, 14.518], [0.784, 8.042, 12.26], [1.779, 7.621, 13.733]]}, "structure_after_r2SCAN": {"cell_angstrom": [10.5, 10.5, 29.0], "elements": "O Si O O O O O O Si Si O O O Si O O O Si O O Si O O O Si Si O Si Si Si Si O O O O O O Si Si O Si O Si O O O O O Si Si O O O Si O O O Si O O Si O Si O O Si Si O O O O O Hf O O O Hf O O O O O O O O O Hf O Hf O O O O O O O Hf O O O O O Hf O Hf O O O Hf O Hf Hf Hf O O O Hf O Hf Hf O O O Hf Hf O Hf O Hf O O Hf O O O Hf O Hf Hf Hf O Hf O O O O Sr O V Sr O O O Sr Sr O Sr Sr O O O O V", "tags": "1100001100011111010100011011000110001000100101011100010010010101011010002121112222112222121221221112211112122222121211112112212221221111121221111111111111111111111", "positions_angstrom": [[1.16, 2.188, 12.284], [0.715, 1.247, 9.133], [7.84, 9.416, 5.545], [8.157, 5.403, 7.335], [1.144, 0.239, 5.792], [3.814, 4.537, 5.532], [7.688, 0.444, 12.745], [6.599, 1.001, 9.648], [5.002, 1.686, 6.068], [2.759, 5.348, 6.495], [5.724, 2.92, 5.322], [3.929, 2.106, 12.198], [5.859, 8.991, 10.356], [3.439, 1.228, 13.511], [7.469, 4.704, 11.316], [6.037, 6.726, 12.363], [7.448, 3.324, 8.843], [9.036, 5.125, 11.147], [1.737, 1.59, 7.914], [2.414, 0.064, 12.858], [8.158, 5.497, 5.707], [0.932, 2.723, 5.594], [3.029, 6.828, 5.914], [9.348, 5.083, 9.566], [9.914, 8.047, 11.636], [9.995, 9.21, 8.598], [9.798, 8.629, 10.088], [0.933, 3.332, 11.19], [6.322, 9.556, 6.111], [4.019, 7.942, 6.529], [8.679, 4.283, 8.385], [5.463, 5.747, 9.821], [9.253, 6.596, 11.624], [1.177, 5.092, 6.394], [6.14, 9.698, 7.729], [0.122, 8.522, 5.549], [2.458, 3.891, 10.87], [4.744, 5.787, 8.391], [5.435, 4.437, 5.776], [9.903, 0.354, 8.647], [6.028, 5.519, 11.366], [5.652, 0.36, 5.451], [0.051, 3.935, 6.172], [4.848, 4.505, 11.979], [9.838, 3.474, 7.567], [4.885, 2.999, 9.886], [8.956, 8.503, 7.585], [1.544, 0.434, 10.292], [1.241, 0.614, 11.892], [6.103, 2.42, 8.983], [4.578, 7.365, 7.966], [5.369, 8.294, 5.697], [9.338, 4.465, 5.218], [9.036, 10.247, 13.218], [8.583, 6.984, 5.307], [2.973, 9.179, 6.439], [0.3, 2.636, 9.854], [1.333, 9.26, 6.396], [5.412, 1.902, 7.613], [10.249, 4.253, 11.796], [9.041, 8.372, 5.963], [9.423, 10.449, 14.752], [1.845, 1.586, 6.294], [10.29, 0.067, 12.195], [5.596, 4.886, 7.338], [3.977, 3.36, 11.212], [6.2, 10.008, 9.281], [3.397, 1.702, 5.885], [2.126, 6.068, 13.942], [3.217, 5.222, 8.078], [0.969, 8.95, 7.952], [6.674, 5.241, 5.078], [6.979, 7.977, 23.235], [10.092, 1.096, 17.755], [0.435, 6.239, 23.609], [7.35, 5.986, 16.826], [8.646, 2.476, 18.175], [9.733, 2.672, 19.988], [2.877, 9.735, 23.656], [5.682, 9.726, 23.605], [3.196, 4.48, 21.832], [0.476, 4.491, 21.646], [4.849, 9.733, 19.935], [7.491, 8.259, 18.644], [2.878, 6.229, 23.65], [8.452, 0.981, 21.844], [6.978, 0.978, 23.232], [8.124, 9.731, 23.662], [0.444, 4.463, 19.558], [0.483, 0.982, 21.649], [9.751, 6.384, 20.045], [0.428, 2.742, 23.6], [3.202, 0.98, 21.841], [2.126, 0.741, 17.853], [5.733, 7.972, 21.647], [8.454, 7.985, 21.851], [3.376, 9.694, 18.232], [4.843, 0.667, 17.862], [4.796, 0.467, 13.942], [5.725, 4.477, 21.639], [2.872, 2.734, 23.651], [9.943, 5.833, 15.248], [5.549, 4.454, 19.511], [2.009, 9.654, 19.787], [0.81, 6.841, 16.161], [0.484, 7.996, 21.656], [4.488, 4.78, 17.858], [8.448, 4.486, 21.839], [4.316, 6.229, 22.122], [8.119, 2.731, 23.65], [9.566, 6.235, 22.135], [1.728, 4.483, 23.229], [3.242, 6.346, 18.236], [5.731, 0.973, 21.644], [1.623, 2.982, 19.126], [5.681, 6.222, 23.601], [5.868, 1.174, 19.492], [6.899, 5.997, 19.662], [5.836, 7.847, 19.566], [0.647, 8.103, 19.501], [5.677, 2.73, 23.598], [2.148, 5.504, 16.734], [9.967, 9.702, 19.883], [1.734, 7.985, 23.239], [1.729, 0.984, 23.234], [4.404, 6.266, 20.024], [4.318, 9.73, 22.128], [8.124, 6.228, 23.66], [9.562, 2.735, 22.126], [5.177, 2.135, 15.866], [0.434, 9.743, 23.62], [4.312, 2.731, 22.121], [4.55, 2.708, 20.01], [7.576, 0.776, 18.641], [10.028, 7.602, 17.633], [8.303, 4.795, 15.654], [1.705, 6.098, 19.499], [6.974, 4.479, 23.227], [0.794, 0.97, 19.383], [9.57, 9.735, 22.14], [3.202, 7.982, 21.844], [8.42, 6.452, 18.445], [8.339, 2.875, 16.224], [9.493, 4.563, 18.086], [2.011, 8.06, 17.758], [6.878, 3.102, 18.998], [8.525, 9.739, 17.076], [1.305, 8.36, 14.904], [5.022, 0.438, 15.936], [1.173, 0.276, 15.632], [3.612, 9.893, 16.118], [2.68, 1.958, 14.702], [4.581, 7.896, 17.999], [5.998, 9.106, 12.761], [6.99, 2.104, 14.254], [6.499, 10.194, 15.736], [4.848, 5.749, 14.28], [3.094, 2.932, 17.077], [8.891, 8.671, 12.747], [3.716, 8.014, 13.404], [6.974, 4.556, 14.296], [0.981, 7.983, 12.07], [2.097, 7.649, 13.489]]}, "run_times": ["melt and quench of 2 cells with the learned potential PET-MAD, 64 runs (163 atoms): 2,560 to 5,248 s each on 4 vCPUs (AMD EPYC, Intel Xeon).", "r²SCAN relaxation, 128 runs (163 atoms): 107 to 1,574 s each on 16 vCPUs (AMD EPYC, Intel Xeon).", "HSE06 single point, 4 runs (163 atoms): 439 to 1,027 s each on 16 vCPUs (AMD EPYC, Intel Xeon)."]}